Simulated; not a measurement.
{"formula": "CrNi5Rh2", "space_group": "I4/mmm", "property": "magnetocrystalline anisotropy and orbital moments", "method": {"name": "r²SCAN with spin–orbit coupling, in the projected form, by second variation, summed by tetrahedra", "program": "dft", "known_error": "On 20 ferromagnetic metals in our tests, given their measured structures and orders, it had the measured easy direction for 16 and the anisotropy constant within a factor of two for 10, but another order can reverse its sign. r²SCAN has no unique form for spins that can tilt. On 60 random magnets with small cells, in the DFT code but with smearing, older PAW data and coarser k-meshes, the spin–orbit part in its multicollinear form, which we trust less, differed from the projected form's by a median of 21%, and had the other sign for 6. In the projected form, second variation came within 10% of self-consistent runs for 56 of the 58 of those that had both."}, "notes": ["The anisotropy is for 0 K, and includes the dipolar energy. We haven't tested the orbital moments against measurements.", "An element's sites are numbered as they come in the structure.", "The remaining notes are on the crystal's structure and ground state.", "r²SCAN puts the magnetic metals Cr, Fe and Co too low in energy beside many of their compounds, so one that has been made can seem unstable, most of all where that element is among its competing phases.", "r²SCAN can give a metal moments that are too large, or that the real one lacks, and can choose the wrong order."], "caution": "The crystal's structure or ground state is in some doubt; see the notes after the results.", "structure": {"cell": {"a": 3.641, "c": 14.166}, "sites": [["Cr", "2a", 0, 0, 0], ["Ni", "2b", 0, 0, 0.5], ["Ni", "8g", 0, 0.5, 0.1212], ["Rh", "4e", 0, 0, 0.2518]], "relaxed_in": "r²SCAN", "starting_structure": "a calculated one from the Alexandria database"}, "values": {"anisotropy_constant_MJ_per_m3": 1.08, "anisotropy_energy_meV_per_magnetic_atom": 0.63, "easy_axis": "c", "direction_is_clear_of_the_k_point_error": true, "spin_magnetisation_T": 0.08, "orbital_moments_μB": {"spins along c": {"Cr": 0.004, "Ni1": 0.029, "Ni2": 0.041, "Rh": 0.059}, "spins along a": {"Cr": 0.01, "Ni1": 0.023, "Ni2": 0.036, "Rh": 0.06}}}, "ground_state": {"method": "r²SCAN", "program": "dft", "energy_above_hull_meV_per_atom": 106, "magnetic_order": "ferrimagnetic"}, "notes_on_the_results": {"notes": ["Spin–orbit coupling is added to the collinear state by second variation. In r²SCAN the spin moments within atomic spheres are Cr −2.79, Ni1 0.25, Ni2 0.52, Rh 0.79 μB. The magnetic atoms are taken to be those of Cr.", "The easy axis is c. Spins at right angles to it, along a, cost 0.63 meV per magnetic atom more, so K = 1.08 MJ/m³, to within about 0.07 from the k-points and how they are summed.", "In meV per magnetic atom, the energy along a less that along c is made of +0.78 from spin–orbit coupling in second variation with smearing, −0.07 from removing the smearing and −0.08 from the dipolar fields between the atoms (without a sample's shape). Half the change in each element's spin–orbit energy is Cr +0.05, Ni −0.50, Rh +1.19. That splits what two elements cause together equally between them, and would add up to the first part if second order were exact.", "Orbital moments are means over a site's atoms, projected on orthogonalised (Löwdin) atomic orbitals, in second variation, and positive where parallel to the atom's spin.", "The anisotropy field 2|K|/M would be 32.9 T and the hardness 14.11, but no field, magnetic hardness or energy product is given as a value where μ₀M is under 0.2 T.", "The dipolar part is summed over the spin density of the run without spin–orbit coupling. It leaves out each atom's field on itself, taking an atom to be all the points that lie nearest to it.", "In its projected form, r²SCAN sees the spin density only along the direction that is being tested, so a tilt of the spins away from that direction has no exchange field.", "The finest k-mesh has 4,096 points. The directions' energies are summed on it by tetrahedra, which have no smearing but converge more slowly with the k-mesh. The density, the spin and orbital moments and the elements' shares have a Gaussian smearing of 0.1 eV. The PAW data and the cutoff, of 528 eV, are the defaults of the DFT code.", "The remaining notes are on the crystal's structure and ground state.", "The ground state leaves out spin–orbit coupling, which is strong on Rh, and can change or remove the moments, and with them the order and any gap."]}, "run_times": {"this_property": ["r²SCAN single point (8 atoms, 512 k-points, spin-polarised): 22 s on 4 vCPUs (Intel Xeon).", "NumPy and SciPy, dipolar sum over the spin density: 3 s on 4 vCPUs (Intel Xeon).", "r²SCAN single point with force-theorem magnetic anisotropy, continued from the converged state, 2 runs (8 atoms, 512 k-points, spin-polarised): 48 s and 2.5 min (4,096-point k-mesh for the non-self-consistent bands) on 4 vCPUs (Intel Xeon).", "Together these used 15 vCPU-minutes."]}}